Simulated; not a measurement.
{"material": "amorphous SiO₂/largely crystalline HfO₂ with an oxide layer of 75% Th and 25% B", "family": "dipole layers between amorphous silica and largely crystalline hafnia", "design": {"dopant": "B", "codopant": "Th", "share": 75}, "added_cations_1e14_per_cm2": {"B": 1.81, "Th": 5.44}, "method": "Learned potentials made this structure. NEP89 quenched the two films, and PET-MAD relaxed them, and then, with every mass set to 25 u, melted the middle of the stack at 5000 K, held it at 3200 K for 4.5 ps, cooled it to 1400 K in 9 ps and then to 100 K, and relaxed it. r²SCAN at 500 eV (PAW, Γ point, dipole correction) then relaxed it for up to 12 steps, towards 0.12 eV/Å. Atoms tagged 0 stayed where the potentials put them, and those tagged 2 moved as one body. The undoped stacks' and crystalline oxides' values were calculated beforehand in the DFT code, with the same PAW files. A threshold shift is the vacuum step of a blank, which is the same stack with a layer of HfO₂, less this stack's.", "check_against_measurements": "This method missed its check: for six elements, differences between mean shifts were 0.32 V off, where 0.25 was allowed and predicting no change gives 0.44. That supports a large change's direction, and not its size. The other quantities are unchecked. No measured shift was compared for B. No measured shift was compared for Th.", "limits": "There is no silicon channel, gate metal or fixed charge, and the layer was put at the interface by hand. The potentials have no explicit long-range electrostatics. PET-MAD's energies favour large dipoles more than r²SCAN's do, so it probably exaggerates differences between layers. The slab's free faces can set its gap. The melt's height is fixed by an assumed volume for each oxide, which the added thickness mostly repeats.", "note": "This is one small glass. Its step scatters from glass to glass by 0.6 to 1.2 V, depending on the layer, so only the mean of many is a prediction. A state's shares are as the DFT code divides it among the atoms, and another division would give other shares.", "zero_of_the_shifts": "The blank only adds HfO₂ to HfO₂, which should shift nothing, yet its vacuum step lies 0.26 ± 0.05 V from that of the stack with no layer, for an unknown cause. So the zero of these shifts is unsure by about that much, and those from the blank were mostly more negative than the measured ones.", "threshold_shift_of_all_cells_V": {"mean": -0.376, "standard_error": 0.064, "cells": 128, "mean_from_the_stack_with_no_layer": -0.111}, "r2SCAN": {"vacuum_step_hafnia_less_silica_eV": -1.915, "slab_gap_eV": 4.073, "highest_filled_state_shares": {"O": 0.95, "Si": 0.0, "Hf": 0.02, "Th": 0.02, "B": 0.01}, "lowest_empty_state_shares": {"O": 0.43, "Si": 0.0, "Hf": 0.57, "Th": 0.0, "B": 0.0}, "threshold_shift_V": -0.008, "largest_force_left_eV_per_angstrom": 0.061, "dopants": {"B": {"effective_coordination_number": 2.93, "oxygen_bond_angstrom": 1.371, "share_of_its_oxygens_on_Si": 0.33, "share_of_its_oxygens_on_Hf": 0.5}, "Th": {"effective_coordination_number": 5.54, "oxygen_bond_angstrom": 2.343, "share_of_its_oxygens_on_Si": 0.38, "share_of_its_oxygens_on_Hf": 0.54}}, "Si_O_Si_bridges": 42, "oxygens_on_one_Si": 12, "O_O_bonds": 0}, "structure_from_the_learned_potentials": {"cell_angstrom": [10.5, 10.5, 29.0], "elements": "O O O O O Si O Si O O O O Si O Si O Si O Si O O O O Si O Si Si Si O Si O O O Si O Si Si O Si Si O O Si O O Si O Si O O O O O O O Si Si O O O O Si O O O O O O Si O O Si O O O O Hf O Hf Hf Hf Hf O O O O O O O Hf O O O O O O Hf O Hf Hf O O O O O O Hf O O O O Hf O Hf O O O Hf O Hf O O O O Hf O O O O O Hf Hf Hf O O Hf Hf O O Hf O Hf Hf Hf O O Th O O Th O O B O O O O Th Th B O O O Th Th O O", "tags": "11101000101010011001111111101001000111111101001000110011101000000100001011211122222121222121112122121111212211212121222222112212221211111211211211111111111111111111111", "positions_angstrom": [[4.117, 2.01, 9.928], [2.562, 7.723, 9.718], [5.447, 6.266, 11.202], [7.817, 4.798, 7.816], [0.57, 4.449, 11.991], [1.522, 1.25, 6.065], [5.402, 3.393, 7.559], [4.64, 0.647, 6.196], [6.052, 9.747, 13.001], [2.52, 8.545, 5.245], [4.004, 4.811, 9.552], [1.077, 5.396, 6.546], [4.432, 0.535, 9.281], [9.558, 6.74, 7.777], [8.636, 4.002, 6.66], [9.433, 1.066, 9.216], [2.517, 7.764, 11.333], [3.071, 0.876, 5.951], [10.462, 2.067, 8.418], [3.582, 8.619, 12.145], [1.04, 8.292, 11.769], [7.578, 6.64, 9.686], [5.499, 1.677, 12.126], [5.362, 5.448, 14.962], [1.902, 3.571, 16.984], [0.45, 9.592, 12.555], [6.207, 0.253, 11.72], [1.106, 8.886, 5.962], [7.545, 7.723, 12.133], [4.436, 5.568, 5.564], [0.708, 10.421, 5.502], [0.639, 2.984, 9.612], [4.964, 9.688, 5.562], [10.241, 6.297, 6.358], [1.336, 2.779, 5.459], [2.442, 1.22, 13.666], [4.157, 5.317, 11.062], [10.184, 1.593, 14.219], [4.152, 2.343, 11.525], [9.172, 1.103, 10.847], [2.872, 6.16, 11.696], [9.549, 5.012, 9.826], [2.011, 4.146, 6.092], [7.761, 0.469, 11.31], [1.316, 8.785, 7.589], [4.153, 4.334, 8.044], [2.813, 1.692, 12.166], [5.995, 3.208, 6.034], [0.04, 7.7, 5.58], [4.352, 5.691, 7.184], [5.46, 7.054, 14.604], [10.315, 0.16, 11.543], [7.597, 3.036, 5.929], [9.241, 5.176, 5.69], [3.044, 10.2, 9.174], [10.265, 3.842, 10.723], [7.079, 6.478, 11.222], [9.753, 3.099, 7.4], [9.96, 9.023, 13.711], [5.626, 4.54, 5.17], [3.855, 8.33, 7.484], [4.02, 8.399, 5.854], [4.667, 7.1, 5.118], [5.421, 1.825, 5.43], [1.115, 1.322, 7.61], [5.446, 10.301, 10.329], [2.792, 3.655, 7.445], [5.012, 0.698, 7.78], [2.661, 8.774, 8.506], [3.067, 4.83, 5.05], [4.11, 3.927, 11.908], [8.626, 5.834, 8.745], [4.188, 3.641, 18.399], [2.008, 2.59, 14.483], [2.201, 1.981, 23.949], [7.683, 0.774, 18.402], [5.782, 5.076, 18.386], [5.726, 6.082, 20.297], [7.451, 8.378, 23.522], [2.199, 5.792, 22.427], [0.451, 8.38, 23.525], [0.451, 3.128, 23.524], [7.451, 6.905, 22.134], [2.068, 3.54, 19.818], [0.45, 9.63, 21.94], [3.919, 6.2, 18.332], [0.451, 1.657, 22.134], [5.702, 7.233, 23.948], [0.451, 4.38, 21.942], [4.472, 9.533, 17.798], [9.199, 9.672, 23.895], [1.438, 0.568, 16.14], [3.879, 4.765, 15.035], [9.302, 7.446, 15.939], [9.2, 1.981, 23.948], [0.492, 5.949, 18.162], [3.951, 8.378, 23.525], [7.45, 1.656, 22.134], [9.611, 10.311, 18.527], [5.7, 5.792, 22.426], [8.776, 2.218, 15.934], [2.176, 1.032, 20.348], [6.142, 5.169, 16.377], [9.334, 0.83, 20.356], [2.2, 7.232, 23.95], [5.649, 1.445, 20.359], [5.7, 0.543, 22.424], [9.2, 7.231, 23.95], [9.18, 6.292, 20.354], [6.89, 3.549, 18.714], [3.948, 4.378, 21.943], [0.259, 7.295, 19.642], [7.45, 9.629, 21.938], [7.254, 0.726, 16.42], [3.949, 9.628, 21.941], [8.961, 8.661, 19.552], [2.198, 9.673, 23.898], [2.2, 0.543, 22.425], [0.451, 6.906, 22.135], [9.201, 0.544, 22.423], [5.7, 1.982, 23.949], [5.7, 4.424, 23.9], [0.108, 1.664, 18.184], [0.562, 8.817, 18.237], [7.45, 3.128, 23.525], [3.951, 1.656, 22.135], [3.276, 8.907, 16.324], [3.95, 6.905, 22.138], [7.448, 4.379, 21.941], [2.198, 4.423, 23.901], [7.6, 2.166, 19.905], [9.201, 5.792, 22.425], [7.454, 7.444, 19.907], [1.791, 7.116, 14.564], [2.123, 6.412, 20.235], [3.994, 7.416, 19.976], [3.797, 2.06, 19.81], [9.2, 4.422, 23.898], [7.476, 6.349, 18.256], [0.435, 2.277, 16.099], [5.701, 9.674, 23.897], [0.381, 2.4, 20.072], [2.295, 4.917, 18.441], [3.951, 3.128, 23.526], [1.659, 10.269, 13.484], [5.962, 9.65, 16.188], [1.625, 5.052, 13.887], [4.017, 0.958, 18.08], [6.192, 4.624, 13.812], [0.8, 8.92, 15.933], [7.975, 0.534, 14.455], [0.009, 4.428, 15.386], [7.358, 5.19, 13.365], [8.109, 5.928, 14.259], [7.646, 5.161, 12.022], [5.709, 8.46, 19.184], [3.144, 8.878, 19.103], [3.888, 2.499, 16.19], [8.839, 5.465, 16.483], [8.967, 1.45, 14.72], [9.162, 10.03, 16.611], [3.786, 0.776, 14.479], [9.221, 3.363, 20.001], [7.851, 8.426, 14.167], [4.184, 8.926, 14.239], [9.234, 2.669, 11.28], [5.946, 2.153, 16.17]]}, "structure_after_r2SCAN": {"cell_angstrom": [10.5, 10.5, 29.0], "elements": "O O O O O Si O Si O O O O Si O Si O Si O Si O O O O Si O Si Si Si O Si O O O Si O Si Si O Si Si O O Si O O Si O Si O O O O O O O Si Si O O O O Si O O O O O O Si O O Si O O O O Hf O Hf Hf Hf Hf O O O O O O O Hf O O O O O O Hf O Hf Hf O O O O O O Hf O O O O Hf O Hf O O O Hf O Hf O O O O Hf O O O O O Hf Hf Hf O O Hf Hf O O Hf O Hf Hf Hf O O Th O O Th O O B O O O O Th Th B O O O Th Th O O", "tags": "11101000101010011001111111101001000111111101001000110011101000000100001011211122222121222121112122121111212211212121222222112212221211111211211211111111111111111111111", "positions_angstrom": [[4.104, 2.035, 9.862], [2.524, 7.669, 9.659], [5.406, 6.276, 11.174], [7.817, 4.798, 7.816], [0.537, 4.444, 11.93], [1.522, 1.25, 6.065], [5.402, 3.393, 7.559], [4.64, 0.647, 6.196], [5.965, 9.745, 12.926], [2.52, 8.545, 5.245], [3.975, 4.823, 9.54], [1.077, 5.396, 6.546], [4.402, 0.542, 9.259], [9.558, 6.74, 7.777], [8.636, 4.002, 6.66], [9.386, 1.08, 9.156], [2.456, 7.744, 11.263], [3.071, 0.876, 5.951], [10.462, 2.067, 8.418], [3.513, 8.655, 12.008], [0.965, 8.25, 11.678], [7.556, 6.661, 9.634], [5.454, 1.691, 12.079], [5.234, 5.456, 14.773], [1.743, 3.603, 16.771], [0.378, 9.571, 12.432], [6.162, 0.266, 11.672], [1.106, 8.886, 5.962], [7.493, 7.751, 12.06], [4.436, 5.568, 5.564], [0.708, 10.421, 5.502], [0.637, 2.969, 9.609], [4.964, 9.688, 5.562], [10.241, 6.297, 6.358], [1.336, 2.779, 5.459], [2.338, 1.227, 13.531], [4.12, 5.321, 11.047], [10.04, 1.629, 13.993], [4.113, 2.351, 11.456], [9.115, 1.102, 10.777], [2.83, 6.16, 11.68], [9.537, 5.009, 9.812], [2.011, 4.146, 6.092], [7.709, 0.48, 11.254], [1.316, 8.785, 7.589], [4.153, 4.334, 8.044], [2.762, 1.671, 12.04], [5.995, 3.208, 6.034], [0.04, 7.7, 5.58], [4.352, 5.691, 7.184], [5.34, 7.057, 14.46], [10.266, 0.13, 11.412], [7.597, 3.036, 5.929], [9.241, 5.176, 5.69], [3.017, 10.198, 9.178], [10.23, 3.822, 10.684], [7.035, 6.508, 11.155], [9.753, 3.099, 7.4], [9.884, 9.036, 13.592], [5.626, 4.54, 5.17], [3.855, 8.33, 7.484], [4.02, 8.399, 5.854], [4.667, 7.1, 5.118], [5.421, 1.825, 5.43], [1.115, 1.322, 7.61], [5.409, 10.3, 10.292], [2.792, 3.655, 7.445], [5.012, 0.698, 7.78], [2.661, 8.774, 8.506], [3.067, 4.83, 5.05], [4.053, 3.923, 11.873], [8.626, 5.834, 8.745], [3.965, 3.694, 18.245], [1.878, 2.604, 14.31], [1.949, 1.953, 23.706], [7.466, 0.818, 18.168], [5.565, 5.12, 18.186], [5.487, 6.108, 20.078], [7.199, 8.351, 23.279], [1.947, 5.764, 22.184], [0.198, 8.352, 23.282], [0.199, 3.1, 23.281], [7.199, 6.878, 21.891], [1.813, 3.554, 19.605], [0.198, 9.602, 21.697], [3.691, 6.244, 18.099], [0.199, 1.629, 21.891], [5.45, 7.206, 23.705], [0.199, 4.352, 21.698], [4.294, 9.604, 17.623], [8.946, 9.645, 23.652], [1.229, 0.563, 15.938], [3.739, 4.797, 14.815], [9.238, 7.433, 15.777], [8.947, 1.953, 23.705], [0.264, 5.952, 17.946], [3.699, 8.35, 23.282], [7.197, 1.628, 21.891], [9.388, 10.318, 18.284], [5.448, 5.764, 22.183], [8.63, 2.237, 15.724], [1.934, 1.038, 20.118], [5.936, 5.124, 16.203], [9.096, 0.82, 20.124], [1.948, 7.204, 23.707], [5.403, 1.438, 20.137], [5.447, 0.515, 22.18], [8.948, 7.204, 23.706], [8.938, 6.294, 20.123], [6.647, 3.585, 18.546], [3.696, 4.35, 21.7], [0.014, 7.31, 19.43], [7.198, 9.601, 21.695], [7.083, 0.765, 16.186], [3.696, 9.6, 21.698], [8.732, 8.676, 19.334], [1.946, 9.646, 23.655], [1.948, 0.515, 22.182], [0.199, 6.878, 21.892], [8.948, 0.516, 22.18], [5.448, 1.955, 23.706], [5.448, 4.396, 23.657], [-0.115, 1.683, 17.958], [0.359, 8.843, 18.076], [7.198, 3.1, 23.282], [3.698, 1.628, 21.892], [3.121, 8.938, 16.181], [3.698, 6.877, 21.895], [7.196, 4.351, 21.698], [1.945, 4.395, 23.658], [7.354, 2.168, 19.681], [8.948, 5.765, 22.182], [7.225, 7.47, 19.689], [1.736, 7.207, 14.446], [1.888, 6.422, 20.007], [3.758, 7.449, 19.744], [3.549, 2.089, 19.608], [8.948, 4.394, 23.654], [7.244, 6.401, 18.029], [0.277, 2.285, 15.884], [5.449, 9.646, 23.654], [0.141, 2.395, 19.846], [2.088, 4.938, 18.242], [3.698, 3.1, 23.282], [1.588, 10.262, 13.34], [5.775, 9.696, 16.034], [1.524, 5.096, 13.794], [3.795, 1.026, 17.878], [6.082, 4.637, 13.636], [0.704, 8.867, 15.771], [7.843, 0.556, 14.239], [-0.152, 4.44, 15.234], [7.27, 5.196, 13.248], [7.976, 5.927, 14.174], [7.623, 5.181, 11.923], [5.494, 8.487, 18.98], [2.949, 8.951, 18.924], [3.757, 2.564, 16.026], [8.716, 5.45, 16.35], [8.827, 1.479, 14.499], [8.91, 9.991, 16.399], [3.662, 0.801, 14.38], [8.982, 3.356, 19.778], [7.781, 8.457, 14.098], [4.085, 8.951, 14.108], [9.189, 2.662, 11.23], [5.814, 2.205, 15.941]]}, "run_times": ["melt and quench of 2 cells with the learned potential PET-MAD, 64 runs (167 atoms): 2,367 to 5,486 s each on 4 vCPUs (AMD EPYC, Intel Xeon).", "r²SCAN relaxation, 128 runs (167 atoms): 151 to 1,305 s each on 16 vCPUs (AMD EPYC, Intel Xeon).", "HSE06 single point, 4 runs (167 atoms): 779 to 1,494 s each on 16 vCPUs (AMD EPYC, Intel Xeon)."]}